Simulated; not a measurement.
{"formula": "SrNiCoF6", "space_group": "P-31c", "property": "band gap", "method": {"name": "HSE06, without phonons or spin–orbit coupling", "program": "dft", "known_error": "In our tests on 44 magnetic insulators of 3d metals, HSE06 missed the measured gap, mostly an edge of absorption, by 0.7 eV on average, and was usually too wide."}, "notes": ["HSE06's band edges were sought on its k-mesh, at points where the ground state's bands lie at or near their edges, and where its own levels pointed to a narrower gap. So a place that symmetry doesn't fix is usually taken from those bands, and is only rough.", "Excitations within a partly filled d shell can absorb light far below this gap.", "Coordinates of k are in the reciprocal axes of the conventional cell.", "The remaining notes are on the crystal's structure and ground state.", "r²SCAN+U can choose the wrong magnetic order, or give one to a crystal that really has none."], "caution": "The crystal's structure or ground state is in some doubt; see the notes after the results.", "values": {"band_gap_eV": 5.2, "gap_type": "direct", "valence_top_at": "near k = (0.66, −0.31, 0.15)", "conduction_bottom_at": "near k = (0.66, −0.31, 0.15)", "least_direct_gap_eV": 5.2, "sizes_of_the_largest_moments_within_atomic_spheres_μB": {"Co": 2.66, "Ni": 1.76}}, "structure": {"cell": {"a": 5.31, "c": 10.403}, "sites": [["Sr", "2b", 0, 0, 0], ["Ni", "2c", "1/3", "2/3", 0.25], ["Co", "2d", "2/3", "1/3", 0.25], ["F", "12i", 0.0049, 0.363, 0.1441]], "relaxed_in": "r²SCAN+U (U = 2.4 eV on Ni and 2.3 eV on Co)", "starting_structure": "a calculated one from the Alexandria database"}, "ground_state": {"method": "r²SCAN+U", "program": "dft", "energy_above_hull_meV_per_atom": 21, "band_gap_eV": 4.08, "magnetic_order": "ferromagnetic", "kind_of_order_is_decided_in_this_method": false}, "notes_on_the_results": {"notes": ["Both edges belong to the minority spin.", "The valence bands are as high at M, to within 0.01 eV.", "The conduction bands are as low at a point near k = (0.32, 0.32, 0.23), to within 0.01 eV.", "The remaining notes are on the crystal's structure and ground state.", "The magnetic order is undecided, since the lowest states are too close to rank with confidence."]}, "run_times": {"this_property": ["HSE06 single point with band energies (18 atoms, 32 k-points, bands at 3 k-points, spin-polarised): 59 s on 16 vCPUs (AMD EPYC)."]}}